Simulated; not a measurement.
{"formula": "BiCuS2", "space_group": "Pnma", "property": "point defect", "of": {"defect": "S vacancy", "site": ["S", "4c", 0.377, 0.25, 0.6804]}, "method": {"name": "HSE06 supercell at one k-point, with the atoms held where r²SCAN+rVV10 left them after a search in PBEsol, and corrected for its size", "program": "VASP 6.6.1, with our DFT code for the band gap and the permittivities, and pydefect 0.10.1 for the correction", "known_error": "Seven anion vacancies' levels were 0.5 eV from measured ones on average."}, "notes": ["The remaining notes are on the crystal's structure and ground state.", "r²SCAN+rVV10 puts Cu's and Ag's filled d levels too high, so such a compound's gap is typically 0.6 to 1.1 eV too narrow, and can close.", "With spin–orbit coupling a gap in r²SCAN+rVV10 is usually too narrow, so it needn't be nearer the real one than the gap without."], "caution": "Some of these results are doubtful; see the notes after them.", "values": {"host_band_gap_eV": 1.3, "stable_charges": [2, 0], "further_charges_may_be_stable": true, "transition_levels": [{"charges": "+2/0", "above_valence_band_eV": 0.44, "below_conduction_band_eV": 0.86}]}, "structure": {"cell": {"a": 6.18, "b": 3.891, "c": 14.362}, "sites": [["Bi", "4c", 0.2323, 0.25, 0.0623], ["Cu", "4c", 0.2443, 0.25, 0.8285], ["S", "4c", 0.1389, 0.25, 0.4011], ["S", "4c", 0.377, 0.25, 0.6804]], "relaxed_in": "r²SCAN+rVV10", "starting_structure": "a measured one from the Crystallography Open Database"}, "ground_state": {"method": "r²SCAN+rVV10", "program": "our DFT code", "energy_above_hull_meV_per_atom": 0, "magnetic_order": "none"}, "notes_on_the_results": {"notes": ["Charges from +2 to 0 were calculated, in a supercell of 64 atoms whose images lie 9.9 Å apart. There, at one mean-value k-point, away from Γ, VASP relaxed eight defect structures with PBEsol, and then, with r²SCAN+rVV10, the best at each charge that the defect held. A relaxation stops, often at its first step in the second functional, once it is predicted to gain under 4 meV more in the first or 8 meV in the second, and that gain is counted. One that runs out of steps may have up to 50 meV left. The size correction (after Kumagai and Oba) uses a static permittivity of 17 to 38 by axis. Of two sites it is on the one that is lowest at a charge of +2, by 0.06 eV in PBEsol. Its other charges were started only there, and on another site its levels may differ.", "VASP then ran HSE06 on three of the defect's structures and on the perfect cell, with the atoms held. Those are the states that were stable in r²SCAN or might become so, and the hybrid hasn't tested any other charge. The valence-band top is the perfect cell's highest level, moved by r²SCAN's step from its k-point to the true top, and the gap of 1.3 eV is HSE06's by our DFT code. These values leave out spin–orbit coupling, which narrows the ground state's gap by 0.17 eV.", "As the Fermi level rises through the gap, the defect's charge goes from +2 to 0. (+2/0) lies 0.44 eV above the valence-band top and 0.86 eV below the conduction-band bottom. It takes more than one electron at once (negative U), and there the charge +1 lies 0.11 eV higher. No negative state was found to be stable in the gap.", "Counting from the valence-band top, the study from r²SCAN+rVV10's energies, in the same gap, has (+2/0) at 0.53 eV. Not all of that study's levels are settled.", "At a charge of +2, its 2 nearest Cu (at first 2.28 Å away) move about 0.5 Å outwards, and its 2 nearest Bi (at first 2.67 Å away) move about 0.2 Å outwards. At a charge of 0, its 2 nearest Cu (at first 2.28 Å away) move about 0.45 Å outwards, and its 2 nearest Bi (at first 2.67 Å away) move about 0.35 Å inwards.", "No run was made at a negative charge, since the search stops where PBEsol shows no level of the defect's own for more electrons, so such a state isn't ruled out. Not every starting structure settled in the search for a distortion that traps an electron at a charge of +2, so a lower state at a charge of +1 may have been missed."]}, "run_times": {"this_property": ["Our DFT code, r²SCAN single point, 2 runs (16 atoms): 7 s (24 k-points) and 14 s (112 k-points) on 4 vCPUs (AMD EPYC).", "Our DFT code, r²SCAN single point with band energies, 2 runs (16 atoms, 80 k-points): 9 s (bands at 52 k-points) and 12 s (bands at 103 k-points) on 16 vCPUs (AMD EPYC).", "Our DFT code, r²SCAN single point with band energies, 2 runs (16 atoms): 16 s (80 k-points, bands at 22 k-points) and 18 s (64 k-points, bands at 4 k-points) on 4 vCPUs (AMD EPYC).", "Our DFT code, HSE06 single point with band energies (16 atoms, 64 k-points, bands at 5 k-points): 2.5 min on 32 vCPUs (AMD EPYC).", "Our DFT code, r²SCAN DFPT Γ-point phonons, permittivity and Born charges with their ground state (16 atoms, 80 k-points, 288-point k-mesh for the density and further k-points of its own for the field's response): 4.0 min on 16 vCPUs (AMD EPYC).", "pydefect, finite-size charge corrections, 9 runs: 2 to 4 s each on 4 vCPUs (AMD EPYC), summing to 26 s.", "Its runs, timed or not, include those on the perfect crystal, and the semilocal search for the defect's structures."]}}